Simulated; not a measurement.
{"formula": "Co2PdGa3", "space_group": "P4/mmm", "property": "Bader charges", "method": {"name": "r²SCAN, with Bader's analysis of the density", "program": "our DFT code", "known_error": "In our tests on over 100 crystals, our DFT code's and VASP's mean charges of an element differed by 0.01 e in the median, and by about 0.3 e at most, in perchlorates, where our DFT code's match a calculation with all the electrons."}, "notes": ["Sites are numbered by element in the order of the structure's list, and are given only where an element's atoms differ by 0.05 e or more.", "A Bader charge is not an oxidation state: in a salt it's usually smaller, and in an alloy it also counts how the atoms share the space.", "Our own script averages the atoms' charges, and gives any maximum of the density on a bond between two like atoms of a non-metal or metalloid to those atoms.", "Electrons between the atoms, as in an electride, count as an atom's unless the density has a maximum there.", "The remaining notes are on the crystal's structure and ground state.", "r²SCAN puts the magnetic metals Cr, Fe and Co too low in energy beside many of their compounds, so one that has been made can seem unstable, most of all where that element is among its competing phases.", "r²SCAN can give a metal moments that are too large, or that the real one lacks, and can choose the wrong order."], "structure": {"cell": {"a": 2.929, "c": 8.836}, "sites": [["Co", "2g", 0, 0, 0.3395], ["Pd", "1a", 0, 0, 0], ["Ga", "1d", 0.5, 0.5, 0.5], ["Ga", "2h", 0.5, 0.5, 0.1887]], "relaxed_in": "r²SCAN", "starting_structure": "a calculated one from the Alexandria database"}, "values": {"mean_charges_e": {"Co": -0.3, "Pd": -0.55, "Ga": 0.39}, "charges_of_unlike_sites_e": {"Ga1": 0.32, "Ga2": 0.42}, "mean_basin_volumes_Å3": {"Co": 12.1, "Pd": 16.4, "Ga": 11.7}}, "ground_state": {"method": "r²SCAN", "program": "our DFT code", "energy_above_hull_meV_per_atom": 41, "magnetic_order": "ferromagnetic"}, "run_times": {"this_property": ["Our DFT code, r²SCAN single point with Bader charges (6 atoms, 1,152 k-points, spin-polarised): 61 s on 4 vCPUs (AMD EPYC)."]}}